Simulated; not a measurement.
{"material": "amorphous Ni₆₀Hf₃₁Ta₉", "family": "amorphous metals", "design": {"base": "Ni", "second": "Hf", "second_percent": 31, "third": "Ta", "third_percent": 9, "fourth": null, "fourth_percent": 0}, "nominal_atomic_percent": {"Hf": 31.0, "Ni": 60.0, "Ta": 9.0}, "method": "One cell of this glass, which learned potentials quenched from the melt and DFT then relaxed. One cell's values scatter about the glass's. So fast a quench leaves more disorder than a real glass has, and the composition may really crystallise or unmix. VASP then calculated the cells in r²SCAN at one k-point, without spin. A cell counts as relaxed if no force is over 0.15 eV/Å. For the moduli, our DFT code relaxed the atoms of this cell further, to a tolerance of 0.01 eV/Å, in r²SCAN at one k-point, at VASP's volume and with spin treated as in VASP. No atom moved by more than 0.04 Å. Our DFT code then relaxed the atoms again under each of six strains, at ±1%. A cell gives no moduli if an atom then moves by over 0.15 Å. One k-point is coarse for a metal, so a finer mesh could move the moduli either way. The moduli are Voigt's averages, an upper bound. Neighbours are counted within the mean of their solid-angle shells, and their means are over the atoms. The mean bond length averages each kind of bond's median. The formation energy is from the elements' crystals and molecules, whose runs had their own cutoff and k-meshes, with no correction.", "check_against_measurements": {"summary": "Against measurements on amorphous metals, this method's mean error, and its root-mean-square error in a change, were: density 3% high and 9% (31 cases); Young's modulus 9% low and 17% (58 cases, and 2 with no value). Over amorphous materials of all sorts, they were 1% high and 2% for 50 bond lengths, and 1% high and 13% for 53 coordination numbers. No formation energy or thermal conductivity was compared. Magnetisations were compared almost only for alloys rich in Fe, Co and Ni. The spins start parallel, so a dilute alloy can keep a moment here and really be no ferromagnet, as Co₄₅Y₅₅ did, with 0.12 T. Moduli for which DFT relaxed the atoms under strain, as here, weren't compared with measurements. In those that were, a learned potential proposed how the atoms shift, which relaxes them less fully, and so gives stiffer values. So this record's method is probably further below measured moduli, on average, than that comparison shows.", "properties": {"density": {"bar": "missed, with an error in a change of 9%, against a bar of 5.5% and 80% for predicting no change", "least_change_taken_as_resolved": "10%"}, "Young's modulus": {"bar": "unchecked", "least_change_taken_as_resolved": "22%"}}}, "known_limit": "The mean bond length averages each kind of bond's median length, by their numbers. So it isn't a true mean, and can't show a tail of long bonds.", "atoms_in_the_cell": {"Hf": 30, "Ni": 58, "Ta": 8}, "density_g_per_cm3": 12.239, "youngs_modulus_gpa": 104.234, "mean_coordination": 12.0, "mean_bond_length_angstrom": 2.724, "formation_energy_ev_per_atom": -0.327, "bulk_modulus_gpa": 177.855, "shear_modulus_gpa": 37.165, "failures": [], "structure_from_the_learned_potential": {"cubic_cell_side_angstrom": 11.123, "positions_angstrom": {"Hf": [[5.725, 9.101, 2.267], [8.106, 9.404, 6.647], [5.375, 5.14, 5.109], [0.234, 5.38, 5.215], [7.457, 2.152, 8.837], [9.04, 8.754, 3.625], [6.68, 7.779, 10.631], [4.136, 0.734, 9.861], [7.417, 4.562, 0.438], [7.177, 2.443, 5.528], [1.236, 8.096, 7.798], [8.249, 5.972, 6.017], [10.607, 0.013, 10.072], [4.4, 3.686, 9.513], [2.577, 7.787, 2.825], [9.484, 5.719, 2.852], [2.303, 5.145, 7.53], [3.9, 1.379, 4.973], [4.503, 1.058, 1.827], [9.949, 4.343, 9.699], [2.873, 3.656, 3.068], [0.381, 2.39, 0.836], [2.435, 1.866, 7.448], [2.098, 8.846, 10.8], [2.573, 5.502, 0.47], [11.04, 10.108, 5.38], [4.286, 9.522, 5.413], [5.194, 6.027, 2.201], [9.341, 7.349, 8.675], [4.354, 8.879, 8.615]], "Ni": [[9.162, 3.756, 4.488], [3.201, 6.712, 9.339], [8.86, 0.655, 7.215], [4.878, 9.915, 11.104], [4.216, 11.05, 7.427], [0.646, 6.427, 9.923], [9.994, 2.048, 8.854], [4.147, 3.647, 6.586], [0.15, 7.693, 3.789], [4.543, 7.373, 4.304], [2.141, 10.476, 6.437], [7.181, 4.559, 3.124], [6.008, 0.517, 3.922], [2.933, 2.607, 0.342], [6.711, 9.448, 4.537], [1.365, 1.787, 9.611], [10.368, 9.666, 7.882], [8.705, 2.275, 11.045], [2.807, 5.727, 4.806], [1.232, 1.178, 4.863], [9.459, 0.467, 1.204], [3.644, 7.174, 6.687], [8.436, 9.694, 9.448], [5.184, 5.739, 10.653], [6.975, 7.048, 4.002], [1.971, 1.151, 2.58], [6.035, 7.627, 6.13], [1.187, 5.574, 2.788], [9.422, 3.296, 2.066], [10.797, 5.7, 7.578], [11.066, 4.907, 0.814], [1.929, 0.306, 0.244], [2.244, 10.26, 3.987], [4.876, 3.783, 1.239], [6.125, 2.192, 11.092], [3.174, 10.019, 1.77], [8.383, 0.157, 4.845], [6.34, 10.624, 8.681], [0.319, 3.206, 3.543], [1.514, 4.076, 9.886], [8.934, 3.817, 7.24], [10.221, 7.706, 6.071], [6.908, 8.017, 8.252], [1.904, 8.13, 5.341], [7.703, 10.699, 2.557], [0.252, 0.639, 7.548], [10.769, 8.661, 10.197], [4.164, 7.701, 0.546], [6.464, 4.092, 7.347], [7.588, 5.457, 9.119], [0.396, 3.435, 7.719], [6.312, 0.152, 6.307], [5.353, 2.973, 3.592], [2.043, 10.578, 8.873], [7.635, 7.039, 1.75], [5.263, 1.917, 7.65], [9.242, 6.496, 11.1], [1.907, 3.43, 5.491]], "Ta": [[0.458, 10.09, 1.998], [0.092, 7.388, 1.258], [10.431, 2.25, 5.949], [5.391, 6.104, 8.068], [7.097, 11.086, 0.031], [7.355, 2.064, 2.318], [8.966, 9.109, 0.778], [10.095, 1.062, 3.366]]}}, "structure_relaxed_by_dft": {"cubic_cell_side_angstrom": 11.146, "positions_angstrom": {"Hf": [[5.788, 9.198, 2.22], [8.194, 9.419, 6.636], [5.073, 5.097, 5.1], [0.077, 5.084, 5.315], [7.753, 2.799, 8.974], [9.158, 8.798, 3.637], [6.697, 7.791, 10.576], [4.079, 0.608, 9.935], [7.615, 4.699, 0.451], [6.908, 2.338, 5.596], [1.297, 8.078, 7.853], [8.062, 6.062, 6.0], [10.6, 0.107, 10.148], [4.494, 3.664, 9.474], [2.514, 7.812, 2.769], [9.267, 5.698, 3.064], [2.591, 5.076, 7.157], [3.677, 1.219, 4.822], [4.492, 1.123, 1.754], [10.308, 4.409, 9.646], [2.895, 3.718, 2.899], [0.443, 2.526, 1.007], [2.554, 1.833, 7.553], [2.079, 8.92, 10.898], [2.5, 5.53, 0.409], [11.128, 10.05, 5.468], [4.24, 9.495, 5.323], [5.281, 6.128, 2.086], [9.448, 7.286, 8.569], [4.263, 8.859, 8.601]], "Ni": [[9.053, 3.574, 4.631], [3.187, 6.558, 9.264], [8.279, 0.567, 7.756], [5.026, 9.884, 11.075], [4.269, 11.092, 7.442], [0.665, 6.535, 10.049], [10.099, 2.115, 8.768], [4.47, 3.155, 6.585], [0.129, 7.408, 3.866], [4.543, 7.388, 4.18], [2.174, 10.394, 6.556], [7.025, 4.48, 3.215], [5.931, 0.454, 3.888], [3.013, 2.728, 0.256], [6.77, 9.458, 4.506], [1.349, 1.985, 9.704], [10.462, 9.703, 7.948], [9.029, 2.539, 11.135], [2.601, 5.846, 4.568], [1.045, 1.317, 5.216], [9.466, 0.635, 1.253], [3.649, 7.25, 6.621], [8.507, 9.642, 9.432], [5.2, 5.736, 10.616], [6.947, 7.056, 3.965], [1.88, 1.158, 2.721], [5.999, 7.716, 6.08], [0.998, 5.419, 2.647], [9.382, 3.23, 2.304], [0.141, 5.72, 7.721], [10.512, 4.889, 0.916], [1.919, 0.407, 0.307], [2.099, 10.291, 4.05], [5.052, 3.778, 1.309], [6.15, 2.278, 10.944], [3.233, 10.097, 1.859], [8.35, 0.203, 4.936], [6.295, 10.359, 8.723], [0.386, 3.133, 3.677], [1.8, 4.307, 9.441], [9.173, 4.15, 7.208], [10.303, 7.628, 6.114], [6.983, 8.002, 8.19], [1.83, 8.117, 5.36], [7.774, 10.773, 2.585], [0.339, 0.653, 7.582], [10.763, 8.717, 10.282], [4.135, 7.713, 0.47], [6.532, 4.189, 7.278], [7.626, 5.506, 9.135], [0.52, 3.312, 7.335], [6.242, 11.125, 6.3], [5.255, 2.889, 3.662], [1.944, 10.605, 8.977], [7.768, 7.248, 1.737], [5.756, 1.648, 8.14], [9.203, 6.674, 10.957], [2.272, 3.4, 5.324]], "Ta": [[0.437, 10.128, 1.993], [11.064, 7.377, 1.325], [9.896, 1.895, 6.243], [5.436, 6.172, 8.013], [7.18, 0.153, 10.884], [7.26, 2.108, 2.224], [8.943, 9.312, 0.787], [10.21, 1.012, 3.482]]}}, "run_times": ["melt and quench on the learned potential PET-MAD-S 1.6, 5 runs (96 to 102 atoms): 3,727 to 4,488 s each on 4 vCPUs (AMD EPYC, Intel Xeon).", "tight r²SCAN relaxation in our DFT code, 6 runs (96 to 102 atoms): 56 to 134 s each on 16 vCPUs (AMD EPYC, Intel Xeon).", "r²SCAN relaxations in our DFT code at a strain of each sign, 22 runs (96 to 102 atoms): 78 to 469 s each on 16 vCPUs (AMD EPYC, Intel Xeon)."]}